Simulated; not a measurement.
{"conductor": "Ta (bcc)", "boundary": "Σ67 (776)[1-10] symmetric tilt boundary", "disorientation_deg": 60.5, "series": ["The resistance of grain boundaries in Ta (bcc): symmetric tilt about [1-10]", "The resistance of the Σ67 (776)[1-10] symmetric tilt boundary in cubic conductors"], "method": "Landauer transmission at zero bias between two semi-infinite perfect crystals, from plane-wave PAW DFT in our DFT code, in r²SCAN, PBEsol, LAK (the meta-GGA of Lebeda, Aschebrock and Kümmel) and PBEsol+SOC (with spin–orbit coupling), all on one structure. The junction's potential comes from a slab of 346 atoms, with about 15 Å or more of each crystal, k-points that span 38 Å or more, a Gaussian smearing of 0.1 eV and no search for lower electronic states. Each crystal's potential comes from a bulk run of its own. The plane waves fade out smoothly around 330 eV in r²SCAN, 300 eV in PBEsol, 570 eV in LAK and 300 eV in PBEsol+SOC. The conductance per area, G, is averaged over the electrons' energies at 300 K, with the atoms at rest, and is summed over 79 inequivalent k-points in r²SCAN, which the program refined. With G₁ and G₂ the perfect crystals' ballistic conductances, the specific resistance is 1/G − (1/G₁ + 1/G₂)/2, a formula that takes the arriving electrons' directions to be randomised. 1 fΩ m² is 10⁻¹⁵ Ω m². In r²SCAN, PBEsol, LAK and PBEsol+SOC we left out the program's second self-consistent run, at 300 K and on refined k-points.", "structure_found_by": "The clean boundary is flat, ordered and at 0 K. 3,347 trials on interatomic potentials, ranked by the learned potential PET-MAD, proposed its forms. r²SCAN relaxed the best in a periodic bicrystal, whose boundaries are about 13 Å apart, and this is the lowest that ended soundly, or the simplest that ties with it. It was then set between two perfect crystals at r²SCAN's lattice, which were held at the offset of that bicrystal's grains, and r²SCAN relaxed the 19 Å between them again, in a slab with about 7 Å or more of each.", "tests": "On 15 ordered grain boundaries in 11 conductors, 25 Å of each crystal in the slab changed the resistance by at most 0.5%. Relaxing a region about 10 Å thicker around each of those boundaries changed its resistance by at most 2%. As a second code, SIESTA with TBtrans repeated 200 of our smaller ordered boundaries in PBEsol, on the same structures and by the same formula. Of those, 95 had a guest, and 183 were drawn at random. It gave no result on 2 more. Our DFT code's whole resistance differed from SIESTA's by a median 1.3%, and by at most 20%.", "lab_check": "This method missed its lab check. As a share of what measured polycrystals show for each boundary crossed, which is itself uncertain by up to twofold, the median resistance of clean coincidence boundaries was about 90% in Al, 20% in Cu and 20% in Ni. Against less certain measurements it was about 50% in Au and 80% in Mo. Aluminium's coherent twin resisted 9 times as much as in its one measurement, in each of two programs. Earlier studies by this method missed too, as real boundaries in bulk metals resisted more than the calculated ones.", "doubts": ["Some of these results are doubtful; see the notes after them."], "results": {"r²SCAN": {"specific_resistance_fOhm_m2": 0.899, "conductance_per_fOhm_m2": 0.6756, "perfect_crystal's_ballistic_conductance_per_fOhm_m2": 1.72, "percent_of_channels_reflected": 60.7, "program's_estimate_of_the_k_sum's_error_in_the_conductance_percent": 0.5}, "PBEsol": {"specific_resistance_fOhm_m2": 0.835, "conductance_per_fOhm_m2": 0.7144, "perfect_crystal's_ballistic_conductance_per_fOhm_m2": 1.77, "percent_of_channels_reflected": 59.6, "program's_estimate_of_the_k_sum's_error_in_the_conductance_percent": 0.6}, "LAK": {"specific_resistance_fOhm_m2": 0.994, "conductance_per_fOhm_m2": 0.6224, "perfect_crystal's_ballistic_conductance_per_fOhm_m2": 1.63, "percent_of_channels_reflected": 61.9, "program's_estimate_of_the_k_sum's_error_in_the_conductance_percent": 0.6}, "PBEsol+SOC": {"specific_resistance_fOhm_m2": 0.845, "conductance_per_fOhm_m2": 0.7077, "perfect_crystal's_ballistic_conductance_per_fOhm_m2": 1.76, "percent_of_channels_reflected": 59.8, "program's_estimate_of_the_k_sum's_error_in_the_conductance_percent": 0.7}}, "range_across_methods_as_percent_of_their_mean": 17.8, "resistivity_that_one_such_boundary_across_a_line_every_10_nm_would_add_uOhm_cm": {"r²SCAN": 8.99, "PBEsol": 8.35, "LAK": 9.94, "PBEsol+SOC": 8.45}, "copper_calculated_likewise": {"boundary": "Σ5 (210)[001] symmetric tilt boundary", "specific_resistance_fOhm_m2": {"r²SCAN": 0.142, "PBEsol": 0.14, "LAK": 0.146}, "this_boundary's_over_that": {"r²SCAN": 6.3, "PBEsol": 6.0, "LAK": 6.8}}, "the_boundary": {"about": "In r²SCAN, for the clean boundary in the periodic bicrystal. A bond joins atoms within 3.99 Å. An atom is disturbed if its neighbours lie, as a root mean square, over a tenth of the shortest bond from their places in either grain. The grains are distorted even in their middles, so the bicrystal's two boundaries interact. ", "lattice_constants_A": [3.305, 3.305, 3.305], "energy_J_m2": 1.45, "excess_volume_A3_per_A2": 0.17, "repeat's_area_A2": 126.4, "the_boundary's_plane_is": "no mirror or glide plane", "disturbed_atoms_per_nm2": 32.4, "net_bonds_missing_per_nm2": 9.5, "shortest_distances_A": {"bicrystal": {"Ta–Ta": 2.55}, "bulk": {"Ta–Ta": 2.86}}}, "its_electrons": {"method": "r²SCAN", "percent_reflected_at_0.15_eV_below_the_Fermi_level_at_it_and_0.15_eV_above": [62, 61, 60]}, "structure": {"repeat_in_the_plane_A": [[9.3474, 0.0, 0.0], [0.0, 13.5256, 0.0]], "lower_crystal": {"fills_the_heights_below_A": 3.092, "vectors_A": [[-4.6737, 0.0, 0.0], [0.0, -13.5256, 0.0], [2.3369, 4.0375, 0.2855]], "atoms_A": [["Ta", 4.674, 8.164, 6.375]]}, "atoms_between_A": [["Ta", 7.011, 4.321, 3.233], ["Ta", 2.337, 4.319, 3.225], ["Ta", -0.001, 8.374, 3.513], ["Ta", 4.675, 8.374, 3.513], ["Ta", 2.337, 12.398, 3.805], ["Ta", 7.011, 12.403, 3.813], ["Ta", 4.681, 2.912, 4.1], ["Ta", -0.008, 2.912, 4.1], ["Ta", 7.011, 6.951, 4.371], ["Ta", 2.337, 6.954, 4.364], ["Ta", 0.002, 10.999, 4.67], ["Ta", 4.672, 10.999, 4.67], ["Ta", 2.337, 1.478, 4.933], ["Ta", 7.011, 1.5, 4.965], ["Ta", 4.674, 5.528, 5.218], ["Ta", -0.001, 5.528, 5.218], ["Ta", 7.011, 9.608, 5.502], ["Ta", 2.337, 9.591, 5.524], ["Ta", 0.002, 0.087, 5.83], ["Ta", 4.672, 0.087, 5.83], ["Ta", 2.337, 4.116, 6.08], ["Ta", 7.011, 4.096, 6.147], ["Ta", 4.666, 8.164, 6.35], ["Ta", 0.008, 8.164, 6.35], ["Ta", 7.011, 12.21, 6.677], ["Ta", 2.337, 12.194, 6.69], ["Ta", 4.658, 2.686, 6.936], ["Ta", 0.016, 2.686, 6.936], ["Ta", 7.011, 6.765, 7.163], ["Ta", 2.337, 6.754, 7.202], ["Ta", 4.666, 10.792, 7.528], ["Ta", 0.008, 10.792, 7.528], ["Ta", 2.337, 1.285, 7.809], ["Ta", 7.011, 1.303, 7.813], ["Ta", 4.696, 5.309, 8.025], ["Ta", 9.325, 5.309, 8.025], ["Ta", 7.011, 9.381, 8.301], ["Ta", 2.337, 9.409, 8.343], ["Ta", 4.692, 13.37, 8.716], ["Ta", 9.329, 13.37, 8.716], ["Ta", 2.337, 3.97, 8.94], ["Ta", 0.045, 7.967, 9.2], ["Ta", 4.629, 7.967, 9.2], ["Ta", 7.011, 3.825, 9.488], ["Ta", 7.011, 11.985, 9.518], ["Ta", 2.337, 12.018, 9.55], ["Ta", 0.114, 2.426, 9.695], ["Ta", 4.56, 2.426, 9.695], ["Ta", 7.011, 6.615, 9.844], ["Ta", 2.337, 6.573, 10.022], ["Ta", 0.014, 10.648, 10.516], ["Ta", 4.66, 10.648, 10.516], ["Ta", 7.011, 0.985, 10.628], ["Ta", 2.337, 1.089, 10.7], ["Ta", 0.133, 5.155, 10.813], ["Ta", 4.541, 5.155, 10.813], ["Ta", 7.011, 9.171, 10.958], ["Ta", 2.337, 9.14, 11.094], ["Ta", 4.624, 13.463, 12.025], ["Ta", 0.05, 13.463, 12.025], ["Ta", 9.275, 7.715, 12.161], ["Ta", 4.747, 7.715, 12.161], ["Ta", 5.555, 2.848, 12.17], ["Ta", 8.466, 2.848, 12.17], ["Ta", 2.337, 3.566, 12.165], ["Ta", 7.011, 5.391, 12.215], ["Ta", 7.011, 11.804, 12.223], ["Ta", 2.337, 11.77, 12.218], ["Ta", 2.337, 6.346, 12.879], ["Ta", 7.011, 9.002, 13.523], ["Ta", 2.337, 0.957, 13.576], ["Ta", 4.676, 10.533, 13.652], ["Ta", -0.002, 10.533, 13.652], ["Ta", 7.011, 0.867, 13.646], ["Ta", 4.595, 5.05, 13.707], ["Ta", 0.079, 5.05, 13.707], ["Ta", 2.337, 8.991, 13.672], ["Ta", 4.547, 2.27, 14.609], ["Ta", 0.127, 2.27, 14.609], ["Ta", 7.011, 6.505, 14.616], ["Ta", 7.011, 11.837, 14.881], ["Ta", 2.337, 11.872, 14.848], ["Ta", 7.011, 3.657, 14.897], ["Ta", 0.11, 7.788, 15.127], ["Ta", 4.564, 7.788, 15.127], ["Ta", 2.337, 3.901, 15.294], ["Ta", 9.331, 13.224, 15.582], ["Ta", 4.691, 13.224, 15.582], ["Ta", 7.011, 9.216, 16.119], ["Ta", 2.337, 9.302, 16.196], ["Ta", 4.772, 5.102, 16.403], ["Ta", 9.249, 5.102, 16.403], ["Ta", 7.011, 1.114, 16.488], ["Ta", 2.337, 1.141, 16.482], ["Ta", -0.008, 10.649, 16.796], ["Ta", 4.681, 10.649, 16.796], ["Ta", 2.337, 6.544, 17.005], ["Ta", 7.011, 6.599, 17.251], ["Ta", 4.662, 2.495, 17.394], ["Ta", 0.012, 2.495, 17.394], ["Ta", 7.011, 12.04, 17.666], ["Ta", 2.337, 12.053, 17.67], ["Ta", 0.026, 7.981, 17.992], ["Ta", 4.648, 7.981, 17.992], ["Ta", 2.337, 3.954, 18.21], ["Ta", 7.011, 3.896, 18.229], ["Ta", 4.671, 13.45, 18.502], ["Ta", 0.003, 13.45, 18.502], ["Ta", 7.011, 9.437, 18.87], ["Ta", 2.337, 9.416, 18.875], ["Ta", 4.655, 5.349, 19.147], ["Ta", 0.018, 5.349, 19.147], ["Ta", 2.337, 1.317, 19.388], ["Ta", 7.011, 1.31, 19.373], ["Ta", 0.002, 10.84, 19.67], ["Ta", 4.672, 10.84, 19.67], ["Ta", 7.011, 6.781, 19.989], ["Ta", 2.337, 6.771, 19.934], ["Ta", 4.682, 2.734, 20.226], ["Ta", -0.008, 2.734, 20.226], ["Ta", 2.337, 12.233, 20.531], ["Ta", 7.011, 12.227, 20.522], ["Ta", 0.006, 8.193, 20.818], ["Ta", 4.668, 8.193, 20.818], ["Ta", 7.011, 4.141, 21.109], ["Ta", 2.337, 4.144, 21.089], ["Ta", 4.67, 0.126, 21.378], ["Ta", 0.004, 0.126, 21.378], ["Ta", 2.337, 9.611, 21.688], ["Ta", 7.011, 9.613, 21.687], ["Ta", 0.003, 5.566, 21.97], ["Ta", 4.671, 5.566, 21.97], ["Ta", 7.011, 1.518, 22.266], ["Ta", 2.337, 1.525, 22.267]], "upper_crystal": {"fills_the_heights_above_A": 22.391, "vectors_A": [[4.6737, 0.0, 0.0], [0.0, 13.5256, 0.0], [-2.3369, -4.0375, 0.2855]], "atoms_A": [["Ta", 4.674, 5.361, 19.107]]}}, "notes_on_the_results": {"doubts": ["The bicrystal in which it was searched was distorted even in its grains' middles, so thicker grains may have another form.", "In the transmission's longer slab r²SCAN leaves a force of 0.14 eV/Å on a relaxed atom."]}, "run_times": ["r²SCAN relaxation between two leads, in our DFT code (234 atoms): 1,649 s on 32 vCPUs (Intel Xeon).", "r²SCAN transmission in our DFT code (346 atoms): 648 s on one H100.", "PBEsol transmission in our DFT code (346 atoms): 548 s on one H100.", "LAK transmission in our DFT code (346 atoms): 1,548 s on one H100.", "PBEsol+SOC transmission in our DFT code (346 atoms): 3,707 s on one H100."]}